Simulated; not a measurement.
{"property": "core-level binding energies and their shifts (XPS)", "surface": "bare α-Al₂O₃(1-102)", "species": "MeOH (methanol), adsorbed whole. Its O is bonded to 1 Al of the surface. It donates 1 hydrogen bond.", "structure_from": "r²SCAN+rVV10 in our DFT code relaxed it, after a search with a learned potential. It's the lowest structure found in which the adsorbate stays whole, and its reactions, which may lead lower, weren't searched for. In that functional it lies at -1.80 eV from the clean slab and the free adsorbate.", "series": ["Core levels after adsorption of water and the alcohols, ROH, on bare α-Al₂O₃(1-102), changing the group R", "Core levels after adsorption of MeOH on bare Al₂O₃, changing its form and face", "Core levels after adsorption of MeOH on α-Al₂O₃(1-102), changing how the surface is ended"], "slab": "The slab was cut from the bulk crystal, with 3 layers of five planes, of which the lowest is held. Its back is bare and relaxed. Here its cell has 91 O, 60 Al, C and 4 H in all, on 1.22 nm², which makes 0.82 of the added species per nm².", "definition": "A binding energy is the energy that takes one electron out of that atom's core shell, with the other electrons relaxed and the nuclei held, as in the main line of an X-ray photoelectron spectrum (XPS). It counts from the clean face's vacuum level, with the substrate's own lines held where they are on the clean face, as spectra are aligned in practice. A measured spectrum counts from the sample's Fermi level, and so lies several eV lower, so it's the distances between the lines here, the substrate's included, that compare with one. A shift is this line less the other, so that a positive one is a higher binding energy. Its initial-state part is the change in the depth of the shell's Kohn–Sham level without a hole, and its final-state part is the rest, which is negative where the hole is better screened. Satellites, multiplets and vibrations are left out.", "method": "Plane-wave PAW DFT in VASP 6.6.1, in r²SCAN, HSE06 and PBEsol, all on that one structure, with a cutoff of 450 eV, real-space projectors, Gaussian smearing of 0.05 eV, the Γ point, and the Coulomb kernel cut off across the vacuum. The PAW files are O, Al_GW, C and H. Each energy is the difference of two self-consistent total energies, with and without the hole (ΔSCF). The hole is spherical and has no spin, and the rest of the core is frozen. The runs have no spin. The electron leaves the slab. Our own classical correction turns the thin slab, with a hole in every cell, into a thick solid with one hole. It treats the hole as a charge in a layered dielectric (after Komsa and Pasquarello, Phys. Rev. Lett. 110, 095505, 2013), whose permittivity is the slab's own answer to a field in r²SCAN. With a hole the bands' fillings are held, with few or no empty bands, so VASP's warnings of too few bands and of their order are expected. The energy is minimised until a step gains under 3 meV, or for at most 16 steps (twice, if those still gain over 30), in PBEsol from the ground state's orbitals, and then in each other functional from the last one's. That aims at the state which grows out of the ground state, though where the hole pulls an empty level down, electrons can drift into it. Charges are Bader's, from critic2, and count the hole's own. They're only a rough guide to a shift, since a hole makes its atom's basin swell, and the border between two atoms of one element moves easily. So a species' gain of Bader electrons overstates what the hole draws from the slab, most of all where its atom is bonded to the surface. A bond here is a distance within about 0.4 Å of the sum of two covalent radii.", "scale": "The calculation gives only differences, so each functional is made to match one measured line of each element, which no shift depends on: O 1s at 539.9 eV in H2O gas (as given by Ozaki et al., 2016); C 1s at 290.84 eV in CH4 gas (as given by Wang and Chong, 2025); Al 2p3/2 at 72.7 eV from the Fermi level in aluminium (as given by Preobrajenski et al., 2021), with HSE06 made to match r²SCAN on AlCl3 gas instead. ", "known_errors": "Our lab check was on OH, water and small molecules on oxides, half of them on TiO₂. r²SCAN missed 14 measured shifts between two lines of one element in one sample by 0.30 eV on average, or 11% of their mean size (HSE06 by 0.31 eV and PBEsol by 0.29 eV), and by 1.1 at most, and had the right sign in 14 of the 14 of 0.2 eV or more. It missed 4 distances between lines of unlike elements by 0.34 eV on average, or 0.16% (HSE06 by 0.26 eV and PBEsol by 0.53 eV), and by 0.5 at most. That met our own marks. The scale of Al is set in a metallic crystal, and carries over to other materials less well. On such scales r²SCAN's binding energies of gases were off from measurements by -0.1 to +0.1 eV for Sn, -1.2 to -0.3 eV for Ti, -1.1 to -0.3 eV for Cr, +0.3 to +0.4 eV for Fe and +0.2 to +0.9 eV for Co (at most 0.3%), and no other element was tested. A distance between such a line and another element's has that error too, and shifts between like compounds should be surer. On the molecules by which we chose the PAW files, r²SCAN's shifts differed on average from those of all-electron PySCF, whose whole core relaxes, by 0.03 eV for O (2%; 8 molecules; 0.05 eV in the final-state part alone), 0.05 eV for C (1%; 10 molecules; 0.03 eV in the final-state part alone) and 0.15 eV for Al (6%; 6 molecules; 0.09 eV in the final-state part alone). In tests on a few insulators and semiconductors, a line moved by 0.03 eV on average and 0.16 at most with the holes twice as far apart, at the same coverage (21 holes, in PBEsol); by 0.03 eV on average and 0.10 at most with a thicker slab (9 holes, in PBEsol); by 0.01 eV on average and 0.08 at most with a finer k-mesh (15 holes, in PBEsol); by 0.03 eV on average and 0.13 at most with a cutoff of 600 eV and exact projectors (9 holes, in r²SCAN). Between our thin slabs of one compound, the distance of the substrate's own lines from each other varies by up to about 0.4 eV (0.7 in SrTiO₃). No shift of a surface species from a free molecule was checked against measurements, and such a one also has the error of the face's vacuum level. The lines are for this coverage, and include the field of the species in the other cells. In three PBEsol tests outside metals, a quarter of the coverage moved a line by 0.14 to 0.37 eV, or 14 to 27% of the species' change to the vacuum level. A line also depends on its structure: bonds 0.02 Å shorter moved one molecule's Hf 4f by 0.22 eV.", "substrate": {"about": "Its own lines are of a hole on one atom near the clean slab's middle, which is only 4 Å under its outermost atoms, moved by their initial-state shifts to the mean of that element's atoms there.", "binding_energy_eV": {"Al 2p3/2": {"r²SCAN": 79.17, "HSE06": 79.05, "PBEsol": 78.95}, "O 1s": {"r²SCAN": 536.02, "HSE06": 535.91, "PBEsol": 536.13}}, "standard_deviation_of_those_atoms'_levels_in_r²SCAN_eV": {"Al": 0.0, "O": 0.06}, "electronic_permittivity_in_the_slab's_middle_in_r²SCAN": 3.1, "change_of_the_vacuum_level_from_the_clean_face's_in_r²SCAN_eV": -0.39}, "lines": [{"line": "O 1s", "atom": "O1", "which_is": "O in MeOH, bonded to H and C, and to Al of the surface", "atoms_like_it_with_itself": 1, "bond_lengths_ang": {"H": [1.03], "C": [1.44], "surface Al": [1.91]}, "hydrogen_bonds": ["donated to O, 1.57 Å from the H"], "height_over_the_clean_face's_outermost_heavy_atom_ang": 1.4, "binding_energy_eV": {"r²SCAN": 538.69, "HSE06": 538.67, "PBEsol": 538.71}, "shifts": [{"from": "the substrate's own line", "eV": {"r²SCAN": 2.67, "HSE06": 2.76, "PBEsol": 2.58}, "initial-state_part_in_r²SCAN_eV": 1.87, "final-state_part_in_r²SCAN_eV": 0.8}, {"from": "free MeOH's O bonded to H and C", "eV": {"r²SCAN": -0.41, "HSE06": -0.43, "PBEsol": -0.47}, "initial-state_part_in_r²SCAN_eV": 1.36, "final-state_part_in_r²SCAN_eV": -1.77}], "in_r²SCAN": {"bader_charge_without_and_with_the_hole_e": [-1.32, -0.79], "species'_gain_of_bader_electrons_with_the_hole": 0.18, "correction_for_the_hole's_images_already_included_eV": 2.85}}, {"line": "C 1s", "atom": "C2", "which_is": "C in MeOH, bonded to 3 H and O", "atoms_like_it_with_itself": 1, "bond_lengths_ang": {"H": [1.09, 1.09, 1.1], "O": [1.44]}, "height_over_the_clean_face's_outermost_heavy_atom_ang": 2.3, "binding_energy_eV": {"r²SCAN": 292.08, "HSE06": 292.11, "PBEsol": 291.97}, "shifts": [{"from": "free MeOH's C bonded to 3 H and O", "eV": {"r²SCAN": -0.42, "HSE06": -0.41, "PBEsol": -0.51}, "initial-state_part_in_r²SCAN_eV": 0.83, "final-state_part_in_r²SCAN_eV": -1.25}], "in_r²SCAN": {"bader_charge_without_and_with_the_hole_e": [0.5, -0.59], "species'_gain_of_bader_electrons_with_the_hole": 0.13, "correction_for_the_hole's_images_already_included_eV": 2.98}}, {"line": "Al 2p3/2", "atom": "Al3", "which_is": "surface Al bonded to 5 O, and to O of the species", "atoms_like_it_with_itself": 1, "bond_lengths_ang": {"O": [1.79, 1.83, 1.99, 2.03, 2.03], "species O": [1.91]}, "height_over_the_clean_face's_outermost_heavy_atom_ang": -0.2, "binding_energy_eV": {"r²SCAN": 79.27, "HSE06": 79.19, "PBEsol": 79.06}, "shifts": [{"from": "the substrate's own line", "eV": {"r²SCAN": 0.1, "HSE06": 0.14, "PBEsol": 0.11}, "initial-state_part_in_r²SCAN_eV": -0.13, "final-state_part_in_r²SCAN_eV": 0.23}], "in_r²SCAN": {"bader_charge_without_and_with_the_hole_e": [2.51, 2.96], "correction_for_the_hole's_images_already_included_eV": 2.62}}], "agreement_of_the_functionals": {"shifts_whose_sign_they_agree_on": 4, "shifts_whose_sign_they_disagree_on": 0, "their_mean_span": "0.09 eV, or 10% of the shifts' mean size"}, "clean_face's_top_atoms'_binding_energies_in_r²SCAN_eV": ["O bonded to 3 Al, 0.0 Å deep: 535.25", "Al bonded to 5 O, 0.4 Å deep: 79.54", "O bonded to 4 Al, 0.9 Å deep: 536.36", "Al bonded to 6 O, 1.7 Å deep: 79.37", "O bonded to 4 Al, 2.1 Å deep: 536.14"], "structure": {"about": "In Å, with z along the outward normal. The atoms with lines are numbered, and the rest of the species and the slab's nearest atoms follow.", "cell_ang": [[10.798, 0.0, 0.0], [0.674, 11.272, 0.0], [0.0, 0.0, 22.0]], "atoms": ["O1 0.00 0.00 0.00", "C2 0.20 1.07 0.95", "Al3 -1.04 0.35 -1.57", "H 0.41 2.01 0.43", "H -0.73 1.18 1.51", "H 1.01 0.80 1.62", "H 0.91 -0.27 -0.39", "O 2.19 -0.37 -1.30", "O -1.95 1.87 -1.33", "O -2.45 -0.80 -1.35", "O 0.59 1.19 -2.33", "O -1.77 0.31 -3.46", "O -0.20 -1.35 -2.30", "O 0.01 3.72 -1.35", "Al -1.98 -1.59 -3.03", "Al 2.46 1.41 -1.81", "Al -2.86 1.73 -3.02", "Al 1.25 -0.48 -3.08", "Al 3.09 -1.87 -1.77", "O 1.75 -3.03 -1.35", "Al 0.43 2.87 -3.06", "O -1.37 3.01 -3.49", "Al 0.03 -3.13 -1.77", "Al -1.72 3.63 -1.76", "Al -4.16 -0.88 -1.76", "O -4.39 0.93 -2.27", "O 2.23 3.20 -2.29", "Al -1.13 0.03 -5.14"]}, "run_times": ["the ground state of a slab in VASP, in PBEsol and then r²SCAN and then HSE06, with its answer to a field (156 atoms): 1,468 s on 16 vCPUs (Intel Xeon).", "a core hole of a slab in VASP, in PBEsol and then r²SCAN and then HSE06, 3 runs (156 atoms): 683 to 1,002 s each on 16 vCPUs (AMD EPYC, Intel Xeon)."]}